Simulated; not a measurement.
{"formula": "Y4Ga2O9", "space_group": "P2_1/c", "property": "point defect", "of": {"defect": "Cr on Ga's site", "site_is_one_of": [["Ga", "4e", 0.0851, 0.6729, 0.3914], ["Ga", "4e", 0.4463, 0.1678, 0.1209]]}, "method": {"name": "HSE06 supercell at one k-point, with the atoms held where r²SCAN left them after a search in PBEsol, and corrected for its size", "program": "VASP 6.6.1, with our DFT code for the band gap and the permittivities, and pydefect 0.10.1 for the correction", "known_error": "Twelve levels of V to Ni in five semiconductors, none an oxide or halide, lay 0.2 eV too near the valence band on average and up to 0.75."}, "notes": ["Charges from +3 to −3 were calculated, in a supercell of 120 atoms whose images lie 11.4 Å apart. There, at one mean-value k-point, away from Γ, VASP relaxed 42 defect structures with PBEsol, and then, with r²SCAN, the best at each charge that the defect held. A relaxation stops, often at its first step in the second functional, once it is predicted to gain under 4 meV more in the first or 8 meV in the second, and that gain is counted. One that runs out of steps may have up to 50 meV left. The size correction (after Kumagai and Oba) uses a static permittivity of 12.8 to 14.7 by axis.", "Only the nearest neighbours are listed, so longer bonds may be left out.", "The remaining notes are on the crystal's structure and ground state.", "The gap in r²SCAN is typically 20 to 30% too narrow, by our tests."], "caution": "Some of these results are doubtful; see the notes after them.", "values": {"host_band_gap_eV": 5.34, "stable_charges": [3, 2, 1, 0, -1, -2, -3], "transition_levels": [{"charges": "+3/+2", "above_valence_band_eV": 0.62, "below_conduction_band_eV": 4.72}, {"charges": "+2/+1", "above_valence_band_eV": 1.38, "below_conduction_band_eV": 3.96}, {"charges": "+1/0", "above_valence_band_eV": 3.15, "below_conduction_band_eV": 2.19}, {"charges": "0/-1", "above_valence_band_eV": 4.34, "below_conduction_band_eV": 1.0}, {"charges": "-1/-2", "above_valence_band_eV": 4.48, "below_conduction_band_eV": 0.86}, {"charges": "-2/-3", "above_valence_band_eV": 5.08, "below_conduction_band_eV": 0.25}]}, "structure": {"cell": {"a": 7.359, "b": 10.535, "c": 11.307, "beta": 107.87}, "sites": [["Y", "4e", 0.0841, 0.115, 0.4095], ["Y", "4e", 0.236, 0.6183, 0.7201], ["Y", "4e", 0.2741, 0.1001, 0.7995], ["Y", "4e", 0.4079, 0.6309, 0.058], ["Ga", "4e", 0.0851, 0.6729, 0.3914], ["Ga", "4e", 0.4463, 0.1678, 0.1209], ["O", "4e", 0.0251, 0.5149, 0.3266], ["O", "4e", 0.0351, 0.2345, 0.7478], ["O", "4e", 0.1179, 0.7393, 0.5455], ["O", "4e", 0.1882, 0.0058, 0.6052], ["O", "4e", 0.3136, 0.2356, 0.9719], ["O", "4e", 0.3213, 0.7315, 0.387], ["O", "4e", 0.3342, 0.0009, 0.3915], ["O", "4e", 0.4333, -0.0018, 0.141], ["O", "4e", 0.4783, 0.2467, 0.7688]], "relaxed_in": "r²SCAN", "starting_structure": "a calculated one from the Materials Project"}, "ground_state": {"method": "r²SCAN", "program": "our DFT code", "energy_above_hull_meV_per_atom": 29, "magnetic_order": "none"}, "notes_on_the_results": {"notes": ["VASP then ran HSE06 on seven of the defect's structures and on the perfect cell, with the atoms held. Those are the states that were stable in r²SCAN or might become so, with any other spin that lay lowest in PBEsol but that neither of the two could hold, and the hybrid hasn't tested any other charge. The valence-band top is the perfect cell's highest level, moved by r²SCAN's step from its k-point to the true top, and the gap of 5.3 eV is HSE06's by our DFT code.", "As the Fermi level rises through the gap, the defect's charge goes from +3 to +2, then +1, then 0, then −1, then −2, then −3. (+3/+2) lies 0.62 eV above the valence-band top and 4.72 eV below the conduction-band bottom. (+2/+1) lies 1.38 eV above the valence-band top and 3.96 eV below the conduction-band bottom. (+1/0) lies 3.15 eV above the valence-band top and 2.19 eV below the conduction-band bottom. (0/−1) lies 4.34 eV above the valence-band top and 1.00 eV below the conduction-band bottom. (−1/−2) lies 4.48 eV above the valence-band top and 0.86 eV below the conduction-band bottom. (−2/−3) lies 5.08 eV above the valence-band top and 0.25 eV below the conduction-band bottom.", "Counting from the valence-band top, the study from r²SCAN's energies, in the same gap, has (+3/+2) at 1.11 eV; (+2/+1) at 1.76 eV; (+1/0) at 3.50 eV; (0/−1) at 4.29 eV; (−1/−2) at 4.30 eV; (−2/−3) at 5.00 eV.", "At a charge of +3, it has 4 O at 1.62 to 1.67 Å, where Ga had 4 O at 1.81 to 1.86 Å. At a charge of +2, with one unpaired electron and 92% of the atoms' spin on one Cr, it has 4 O at 1.66 to 1.72 Å, where Ga had 4 O at 1.81 to 1.86 Å. At a charge of +1, with two unpaired electrons and 96% of the atoms' spin on one Cr, it has 4 O at 1.73 to 1.80 Å, where Ga had 4 O at 1.81 to 1.86 Å. At a charge of 0, with three unpaired electrons and 96% of the atoms' spin on one Cr, it has 4 O at 1.83 to 1.90 Å, where Ga had 4 O at 1.81 to 1.86 Å. At a charge of −1, with four unpaired electrons and 92% of the atoms' spin on one Cr, it has 4 O at 1.88 to 2.07 Å, where Ga had 4 O at 1.81 to 1.86 Å, and lies 0.3 Å off the site.", "At a charge of +3, HSE06 leaves a force of 1.1 eV/Å, net of any in the perfect cell, on an atom, so that state might gain up to some tenths of an eV by relaxing.", "It didn't settle on every site, so a lower one may have been missed. Where Cr has a partly filled d or f shell, its levels are less sure, since its structures and spins come from semilocal functionals, and a hybrid too can misplace such a shell. That near the conduction-band bottom, and at so high a charge, (−2/−3) may not lie in the gap at all, given the error of the correction for the cell's size.", "The charge −1 is stable by only 0.07 eV, which is within this method's error, so it may not be stable at all. In the study in r²SCAN, the last electron at a charge of −3 is bound hardly more deeply, if at all, than one that traps itself in the perfect crystal, which gains 0.65 eV with its self-interaction avoided. So it may belong or pass to the host, and that charge may not be stable. HSE06 often makes so wide a gap too narrow, by a few tenths of an eV or, in the widest, by over 2 eV, so levels may lie further from one edge or both than is given, and one just inside the true gap may be missed."]}, "run_times": {"this_property": ["Our DFT code, r²SCAN single point (60 atoms, 12 k-points): 13 s on 16 vCPUs (Intel Xeon).", "Our DFT code, HSE06 single point with band energies (60 atoms, 6 k-points, bands at 1 k-point): 2.7 min on 32 vCPUs (Intel Xeon).", "Our DFT code, r²SCAN single point with band energies (60 atoms, 24 k-points, bands at 4 k-points): 22 s on 16 vCPUs (Intel Xeon).", "Our DFT code, r²SCAN DFPT Γ-point phonons, permittivity and Born charges with their ground state (60 atoms, 12 k-points, further k-points of its own for the field's response): 8.4 min on 16 vCPUs (Intel Xeon).", "pydefect, finite-size charge corrections, 52 runs: 2 to 4 s each on 4 vCPUs, summing to 2.2 min.", "Its runs, timed or not, include those on the perfect crystal, and the semilocal search for the defect's structures."]}}